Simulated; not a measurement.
{"formula": "Ca2RhIrSb2", "space_group": "Ibam", "property": "magnetic ground state among collinear orders", "method": {"name": "r²SCAN", "program": "dft", "known_error": "On metals with no moment on V to Ni or in an f shell in our tests, it told rightly whether a magnet has a net moment or is an antiferromagnet in 4 of 7, gave moments to 7 of 18 that have no magnetic order, and made weak magnets' moments several times too large. Its competing phases and elements may have used any of our builds. Put on one zero, their energies agreed within 0.13 meV per atom in nine of ten, but about one magnetic run in fifty ended in another state."}, "notes": ["The moments are spins alone, and a site's is that within a sphere whose radius is about 0.4 of its atom's shortest bond.", "The values with spin–orbit coupling rest on a further run, with no atom moved and the spins started along c. All the others leave it out."], "caution": "Some of these results are doubtful; see the notes after them.", "structure": {"cell": {"a": 6.144, "b": 14.361, "c": 6.172}, "sites": [["Ca", "8j", 0.247, 0.3444, 0], ["Rh", "4a", 0, 0, 0.25], ["Ir", "4b", 0.5, 0, 0.25], ["Sb", "8j", 0.2474, 0.1099, 0]], "relaxed_in": "r²SCAN", "starting_structure": "a calculated one from the Alexandria database"}, "values": {"magnetic_order": "antiferromagnetic", "kind_of_order_is_decided_in_this_method": false, "net_moment_μB_per_formula_unit": 0.0, "site_moments_μB": {"Rh": [0.22, -0.22]}, "with_spin_orbit": {"sizes_of_spin_moments_μB": {"Rh": 0.22}}, "without_it_on_the_same_k_points": {"sizes_of_spin_moments_μB": {"Rh": 0.23}}, "list_of_orders": [{"order": "the ground state's order (spins opposed in all of the Rh–Rh pairs at 6.15 Å, none at 6.18 Å and half at 7.80 Å)", "energy_meV_per_magnetic_atom": -0.1}, {"order": "parallel spins", "energy_meV_per_magnetic_atom": 0}, {"order": "spins opposed in none of the Rh–Rh pairs at 6.15 Å, none at 6.18 Å and all at 7.80 Å", "energy_meV_per_magnetic_atom": 0.8}, {"order": "no moments", "energy_meV_per_magnetic_atom": 8.6}]}, "ground_state": {"method": "r²SCAN", "program": "dft", "energy_above_hull_meV_per_atom": 88}, "notes_on_the_results": {"notes": ["By their coarse meshes of k-points, the list's energies can be several meV off.", "The magnetic order is undecided, since the lowest states are too close to rank with confidence. The values are for one of them. Spins are parallel out to 3.09 Å, and opposed in all of the Rh–Rh pairs at 6.14 Å and in none at 6.17 Å. The spins form alternating (110) layers, 5.6 Å apart. DFT often gives a metal weak moments that the real one lacks, so this one's may not be real.", "This is the lowest state found from nine collinear starts. The list's distances and energies, per Rh, are from rougher runs with fewer k-points, on the structure relaxed from parallel spins. With the two compared states relaxed and with the full k-points, this state lies 1.1 meV per Rh below parallel spins."]}}